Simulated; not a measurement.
{"formula": "BaAu4Sn12", "space_group": "Im-3", "property": "optical response and colour of a metal", "method": {"name": "r²SCAN", "program": "dft", "known_error": "In our tests on 21 metals, its reflectance near 633 nm missed the measured one by 4 percentage points in the median, but by 19 to 28 in copper, TiN and AuAl₂, and in an earlier test by 38 in VN."}, "notes": ["The spectrum is that of independent particles, without local fields or spin–orbit coupling. The free electrons' damping isn't calculated, but taken as 0.1 eV. The transitions between bands are smeared by 0.1 eV, and their lifetimes, which would smooth peaks and dips, are left out.", "A reflectance is a flat surface's at normal incidence, and the colour is that of its mirror reflection in daylight. They and ε are means over polarisations. The film is free-standing and has that mean ε, and the sunlight is AM1.5G. The sphere is far smaller than the wavelength, and a value for a range is a mean over photon energy.", "r²SCAN puts the filled d bands of Au too high, so any transitions from them begin too low, in a true metal by some tenths of an eV.", "The lowest plasmon is taken as the first energy at which ε₁ rises through zero with an ε₂ under 2, or under 5 if that zero is sharp. The strongest peak of energy loss can lie far higher. Over 8 eV ε₁ often grazes zero, so the plasmon can be many eV wide, and another zero could have counted. Its energy hasn't been tested against measurement."], "values": {"unscreened_plasma_energy_of_free_electrons_eV": 3.08, "lowest_plasmon_eV": 12.43, "interband_onset_eV": null, "reflectance_percent": {"450 nm": 65, "550 nm": 67, "633 nm": 67, "650 nm": 67}, "permittivity_at_633_nm": {"ε1": -10, "ε2": 32}, "interband_ε2": {"0.5 eV": 62, "0.75 eV": 57, "1 eV": 45, "1.25 eV": 51, "1.5 eV": 52, "2 eV": 31, "3 eV": 15, "5 eV": 4.7}, "plasmonic_quality_−ε1/ε2_at_633_nm": 0.32, "colour_CIELAB": {"L*": 85, "a*": 0, "b*": 2, "C*": 2}, "sunlight_absorbed_by_an_opaque_piece_percent": 34, "daylight_through_a_10_nm_film_percent": 15, "absorption_of_a_small_sphere_in_water_um2_per_um3": {"400 to 700 nm": 11, "700 to 1350 nm": 2.8}, "mean_interband_ε2_from_800_to_2500_nm": 52}, "structure": {"cell": {"a": 9.666}, "sites": [["Ba", "2a", 0, 0, 0], ["Au", "8c", 0.25, 0.25, 0.25], ["Sn", "24g", 0, 0.1553, 0.3512]], "relaxed_in": "r²SCAN", "starting_structure": "a calculated one from the Open Quantum Materials Database"}, "ground_state": {"method": "r²SCAN", "program": "dft", "energy_above_hull_meV_per_atom": 0, "magnetic_order": "none"}, "notes_on_the_results": {"notes": ["The mean ε₁ first rises through zero at 0.54 eV, but with an ε₂ of 62 that is too damped to count as a plasmon. The lowest zero that is sharp, or has little loss, is the plasmon at 12.43 eV.", "The mean ε₂ of the transitions between bands is already over 1 at 0.3 eV, the lowest energy that is looked at, so no onset is given. A clear window, in which it stays under 1 just above the plasmon, is looked for only where the plasmon lies under 5 eV.", "The absorption of a small sphere of it in water has no strong, clear peak between 0.5 and 5 eV, but rises to 102 μm² per μm³ by 5 eV. The sphere's plasmon needs ε₁ near −3.5 and a small ε₂."]}, "run_times": {"this_property": ["r²SCAN single point with independent-particle optics (17 atoms, 6×6×6 k-mesh, 259 bands, k·p interpolation between the k-points): 2.5 min on 4 vCPUs (AMD EPYC)."]}}